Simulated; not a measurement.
{"layers_of": "SiH", "formula": "SiH", "series": "Only the coverage changes.", "face": "NbSi₂(10-12)", "about": "Part of a network of reactions for the thermal atomic layer deposition of NbSi2 on itself. The slab was cut from the crystal at rev-vdW-DF2's lattice (a = 4.810, c = 6.607 Å), and is 7.6 Å thick, with its lowest 52% of atoms held and Si outermost. In rev-vdW-DF2 it had the lowest surface energy, by only 1 to 3%, of 24 endings of 6 low-index faces that aren't polar, each in its smallest cell, at chemical potentials midway between those of the film's equilibria with its two neighbouring solids. In rev-vdW-DF2's tests of this slab with Cl, CO and an adatom, a finer k-mesh than the energies' moved an energy of adsorption by up to 0.006 eV (0.5%), a wider cell (where the site was the same) by 0.01 eV (1.0%), and more held layers by 0.03 eV (2.5%), where the percentages are of those energies' mean size.", "method": "Plane-wave PAW DFT in our DFT code. rev-vdW-DF2 made the structures and vibrations, from starts that learned potentials proposed, and r²SCAN+rVV10, optB88-vdW and RPBE are single points on those structures. optB88-vdW is close kin to rev-vdW-DF2, so their agreement shows little. RPBE has no dispersion, so it binds large fragments too weakly, to the slab and to each other. A star marks what is adsorbed. Energies are electronic, with no zero-point energy unless they say so. PET-MAD ran with D3 dispersion. The slab is Nb27Si60, with its lowest 45 atoms held, in a cell of 1.53 nm² by 25 Å, with a dipole correction. Its k-mesh is 2×2 shifted for structures and 3×3 shifted for energies, which are extrapolated from a Gaussian smearing of 0.2 eV. Each energy had a search for lower electronic states. rev-vdW-DF2's also tested for a magnet, and the other methods have spin only where it found one. Each layer is the lowest that was found with every copy whole and touching the slab, and with no atom of the slab over about 1.8 Å from its site. It has to repeat with the cell, so an order that doesn't fit is missed. Copies may not come within bonding distance, of about 1.25 single bonds, except by metal, Si or B atoms, or as bare P. Nothing here tests a layer against breaking up, or against a compound of the film.", "known_errors": ["Against 9 binding energies of H, O and small molecules on Ru, Rh and Ir, derived from measurements, the mean absolute error was 0.33 eV (29% of the mean size) in rev-vdW-DF2, 0.49 (43%) in r²SCAN+rVV10, 0.33 (29%) in optB88-vdW and 0.29 (25%) in RPBE. In rev-vdW-DF2, all of them were too strong. RPBE's error is mostly that of NH₃ and two alkanes, which it binds too weakly or not at all. In rev-vdW-DF2, 7 differences between them of over 0.2 eV (0.61 on average) were 25% off, and 100% had the right sign. So rev-vdW-DF2 missed our pass mark (0.2 eV and 25%, with differences under 50% off and 85% right in sign). Trends between faces are barely tested. No measured case had a halogen, a precursor or a large ligand, or was on Mo or a compound.", "Against the 7 densest layers seen in vacuum on Ru and Rh, the mean absolute error was 0.10 of a layer (17% of the mean size) in rev-vdW-DF2, 0.14 (23%) in r²SCAN+rVV10, 0.10 (17%) in optB88-vdW and 0.08 (14%) in RPBE. Ours end where one more molecule binds by under 30 kT, partly at assumed temperatures, and Cl's and Br's were 56% and 31% too dense in rev-vdW-DF2, though slow sticking may limit the measured ones. Against 2 measured falls of binding with coverage on Ru, the mean absolute error was 0.18 eV (41% of the mean size) in rev-vdW-DF2, 0.15 (34%) in r²SCAN+rVV10, 0.18 (40%) in optB88-vdW and 0.07 (16%) in RPBE. So rev-vdW-DF2 met our pass mark (20% in the layers, and 0.2 eV and 50% in the falls). No measured case was of a large ligand, or on Mo or a compound.", "For 42 random fragments and faces, a search twice as long from another seed differed by 0.010 eV a copy on average over 216 counts (4% of their mean change with coverage), and 0.24 at worst, where no atom of the slab had moved by over 0.8 Å. Where one had, it was 0.037 eV a copy on average over 69 counts (11% of their mean change with coverage), and 0.23 at worst.", "In 54 random cases with no spin in the narrower cells, VASP's r²SCAN+rVV10 gave the changes in a copy's mean energy with coverage within 0.011 eV of this program's on average (2.4% of their mean size), and 0.05 eV at worst."], "search": "At each count the learned potential PET-MAD began 64 to 112 relaxations, of ordered and random arrangements and of changes to the lowest. Another learned potential also ranked the lowest, with short anneals. DFT relaxed up to 4 of each count, and a lower one may exist.", "reaction": "SiH4(g) → SiH* + 1.5 H2(g)", "how_to_read": "A further copy's energy is the mean for those added since the row before. Structures have z from the clean slab's highest atom. Distances between copies leave out H. Only the last listed copy vibrates, with everything else still, and it needn't be a typical one.", "clean_face_in_rev-vdW-DF2": {"sides_Å": [[14.34, 0.0], [-4.66, 10.7]], "repeats_of_its_smallest_cell": 3, "work_function_eV": 4.98, "highest_atoms_Å": "Si 5.95 6.00 -2.35; Si 2.73 2.43 -2.35; Si 9.18 9.56 -2.35; Si 8.94 4.89 -1.90; Si 5.71 1.33 -1.90; Si -2.18 8.46 -1.90; Si 10.46 1.90 -1.39; Si 2.58 9.04 -1.39; Si -0.65 5.47 -1.39; Nb 6.76 8.52 -1.57; Nb 3.54 4.95 -1.57; Nb 0.31 1.38 -1.57; Nb 6.58 3.77 -1.20; Nb 3.36 0.20 -1.20; Nb 9.81 7.34 -1.20; Nb 7.97 0.89 -0.74; Nb 0.08 8.02 -0.74; Nb 11.19 4.45 -0.74; Si 12.27 0.23 -0.66; Si 4.38 7.36 -0.66; Si 1.15 3.80 -0.66; Si 7.43 6.20 -0.40; Si 4.20 2.64 -0.40; Si -3.68 9.77 -0.40; Si 4.93 9.74 -0.03; Si 1.70 6.17 -0.03; Si 12.81 2.60 -0.03; Si 8.92 3.30 0.00; Si 1.03 10.43 0.00; Si -2.19 6.86 0.00"}, "layers": [{"copies": 1, "per_nm²": 0.7, "each_further_copy_eV": {"rev-vdW-DF2": -0.79, "r²SCAN+rVV10": -0.78, "optB88-vdW": -0.62, "RPBE": -0.47, "range": "0.32 eV, 48% of their mean size (0.17 eV without RPBE)", "signs": "agree"}, "in_rev-vdW-DF2": {"copies_by_their_bonds": {"Si to 2 Nb and 2 Si": 1}, "bonds_to_the_slab_Å": {"Si–Nb": "2.69", "Si–Si": "2.42 to 2.44"}, "mean_bader_charge_e": -0.19, "work_function_eV": 4.92, "largest_move_of_a_slab_atom_Å": 0.15, "the_last_copy's_wavenumbers_cm-1": "181 232 281 489 559 2099", "structure_Å": "Si 8.50 9.06 0.45; H 8.20 9.03 1.92"}}, {"copies": 3, "per_nm²": 2.0, "each_further_copy_eV": {"rev-vdW-DF2": -0.87, "r²SCAN+rVV10": -0.85, "optB88-vdW": -0.69, "RPBE": -0.55, "range": "0.32 eV, 43% of their mean size (0.18 eV without RPBE)", "signs": "agree"}, "mean_of_all_copies_eV": {"rev-vdW-DF2": -0.84, "r²SCAN+rVV10": -0.83, "optB88-vdW": -0.67, "RPBE": -0.53}, "in_rev-vdW-DF2": {"copies_by_their_bonds": {"Si to 2 Nb and 2 Si": 2, "Si to 2 Nb and 3 Si": 1}, "bonds_to_the_slab_Å": {"Si–Nb": "2.62 to 2.73", "Si–Si": "2.40 to 2.77"}, "to_the_nearest_other_copy_Å": "3.41 to 4.77", "mean_bader_charge_e": -0.17, "work_function_eV": 4.78, "largest_move_of_a_slab_atom_Å": 0.14, "the_last_copy_is_bonded": "Si to 2 Nb and 3 Si", "the_last_copy's_wavenumbers_cm-1": "74 220 291 486 524 2102", "structure_Å": "Si 5.36 5.42 0.49; H 5.05 5.31 1.95; Si 8.46 9.03 0.45; H 8.13 9.01 1.91; Si 6.45 2.21 0.89; H 6.43 2.42 2.38"}}, {"copies": 6, "per_nm²": 3.9, "each_further_copy_eV": {"rev-vdW-DF2": -0.8, "r²SCAN+rVV10": -0.77, "optB88-vdW": -0.64, "RPBE": -0.47, "range": "0.33 eV, 49% of their mean size (0.16 eV without RPBE)", "signs": "agree"}, "mean_of_all_copies_eV": {"rev-vdW-DF2": -0.82, "r²SCAN+rVV10": -0.8, "optB88-vdW": -0.65, "RPBE": -0.5}, "in_rev-vdW-DF2": {"copies_by_their_bonds": {"Si to 2 Nb and 2 Si": 6}, "bonds_to_the_slab_Å": {"Si–Nb": "2.67 to 2.79", "Si–Si": "2.41 to 2.46"}, "to_the_nearest_other_copy_Å": "3.55", "mean_bader_charge_e": -0.2, "work_function_eV": 4.69, "largest_move_of_a_slab_atom_Å": 0.15, "the_last_copy's_wavenumbers_cm-1": "198 224 286 478 551 2088", "structure_Å": "Si -1.77 9.14 0.96; H -1.58 9.41 2.43; Si 9.35 5.57 0.96; H 9.53 5.84 2.43; Si 6.12 2.00 0.96; H 6.30 2.28 2.43; Si 1.97 1.83 0.49; H 1.64 1.78 1.95; Si 8.43 8.97 0.49; H 8.09 8.91 1.95; Si 5.20 5.40 0.49; H 4.86 5.34 1.95"}}, {"copies": 9, "per_nm²": 5.9, "each_further_copy_eV": {"rev-vdW-DF2": -0.46, "r²SCAN+rVV10": -0.46, "optB88-vdW": -0.31, "RPBE": -0.13, "range": "0.33 eV, 97% of their mean size (0.15 eV without RPBE)", "signs": "agree"}, "mean_of_all_copies_eV": {"rev-vdW-DF2": -0.7, "r²SCAN+rVV10": -0.69, "optB88-vdW": -0.54, "RPBE": -0.38}, "in_rev-vdW-DF2": {"copies_by_their_bonds": {"Si to 2 Nb and 2 Si": 5, "Si to 1 Nb and 2 Si": 2, "Si to 2 Nb and 3 Si": 1, "Si to 1 Nb and 3 Si": 1}, "bonds_to_the_slab_Å": {"Si–Nb": "2.60 to 2.82", "Si–Si": "2.31 to 2.85"}, "to_the_nearest_other_copy_Å": "2.40 to 3.65", "contacts_of_bonding_length_between_copies": {"Si–Si": 2}, "mean_bader_charge_e": -0.15, "work_function_eV": 4.62, "largest_move_of_a_slab_atom_Å": 0.7, "the_last_copy_is_bonded": "Si to 1 Nb and 3 Si", "the_last_copy's_wavenumbers_cm-1": "213 283 322 505 548 2136", "structure_Å": "Si 9.31 5.58 0.97; H 9.53 5.86 2.43; Si 6.20 1.96 1.00; H 6.35 2.25 2.47; Si 2.16 1.88 0.51; H 1.87 1.79 1.98; Si 3.33 10.09 1.51; H 3.60 10.52 2.93; Si 1.70 8.34 1.40; H 1.22 7.98 2.78; Si -1.67 9.21 0.96; H -1.49 9.47 2.43; Si 8.37 8.73 0.50; H 8.01 8.54 1.95; Si 5.17 5.43 0.49; H 4.80 5.38 1.95; Si 13.71 0.55 0.77; H 13.65 0.86 2.23"}}, {"copies": 12, "per_nm²": 7.8, "each_further_copy_eV": {"rev-vdW-DF2": -0.2, "r²SCAN+rVV10": -0.25, "optB88-vdW": -0.08, "RPBE": 0.18, "range": "0.43 eV, 242% of their mean size (0.17 eV without RPBE)", "signs": "differ, but only by RPBE's"}, "mean_of_all_copies_eV": {"rev-vdW-DF2": -0.57, "r²SCAN+rVV10": -0.58, "optB88-vdW": -0.42, "RPBE": -0.24}, "in_rev-vdW-DF2": {"copies_by_their_bonds": {"Si to 2 Nb and 2 Si": 4, "Si to 1 Nb and 1 Si": 3, "Si to 2 Nb and 3 Si": 2, "Si to 1 Si": 1, "Si to 1 Nb and 2 Si": 1, "Si to 1 Nb and 3 Si": 1}, "bonds_to_the_slab_Å": {"Si–Nb": "2.58 to 2.95", "Si–Si": "2.26 to 2.93"}, "to_the_nearest_other_copy_Å": "2.30 to 3.30", "contacts_of_bonding_length_between_copies": {"Si–Si": 8}, "mean_bader_charge_e": -0.12, "work_function_eV": 4.37, "largest_move_of_a_slab_atom_Å": 0.69, "the_last_copy_is_bonded": "Si to 2 Nb and 3 Si", "the_last_copy's_wavenumbers_cm-1": "191 241 297 500 583 2087", "structure_Å": "Si 6.46 0.60 1.84; H 6.05 0.36 3.27; Si 8.53 8.78 0.54; H 8.33 8.48 2.00; Si 6.39 2.80 1.17; H 6.88 3.58 2.37; Si 0.91 7.61 1.65; H 0.23 6.96 2.83; Si 3.96 10.24 1.86; H 4.72 10.77 3.04; Si 3.17 8.01 1.82; H 3.81 7.23 2.93; Si 9.50 5.66 0.97; H 9.62 5.94 2.44; Si 6.00 7.52 0.80; H 5.99 7.87 2.25; Si 2.16 1.84 0.53; H 1.90 1.78 2.01; Si 5.14 5.21 0.48; H 4.65 4.91 1.88; Si 13.86 0.48 0.84; H 13.65 0.90 2.26; Si -1.62 9.09 0.97; H -1.44 9.38 2.43"}}, {"copies": 15, "per_nm²": 9.8, "each_further_copy_eV": {"rev-vdW-DF2": -0.1, "r²SCAN+rVV10": -0.06, "optB88-vdW": 0.0, "RPBE": 0.23, "range": "0.33 eV, of values near zero (0.10 eV without RPBE)", "signs": "differ, but only by RPBE's"}, "mean_of_all_copies_eV": {"rev-vdW-DF2": -0.48, "r²SCAN+rVV10": -0.47, "optB88-vdW": -0.34, "RPBE": -0.14}, "in_rev-vdW-DF2": {"copies_by_their_bonds": {"Si to 1 Nb and 1 Si": 4, "Si to 2 Nb and 2 Si": 4, "Si to 1 Nb and 3 Si": 3, "Si to 1 Si": 2, "Si to 2 Nb and 3 Si": 2}, "bonds_to_the_slab_Å": {"Si–Nb": "2.57 to 3.07", "Si–Si": "2.29 to 2.93"}, "to_the_nearest_other_copy_Å": "2.31 to 3.15", "contacts_of_bonding_length_between_copies": {"Si–Si": 13}, "mean_bader_charge_e": -0.11, "work_function_eV": 4.41, "largest_move_of_a_slab_atom_Å": 0.69, "the_last_copy_is_bonded": "Si to 2 Nb and 2 Si", "the_last_copy's_wavenumbers_cm-1": "215 271 301 527 620 2044", "structure_Å": "Si 1.20 7.39 2.01; H 1.21 6.28 3.02; Si 11.29 3.08 1.54; H 11.69 3.69 2.86; Si 4.33 10.17 2.33; H 5.02 9.61 3.56; Si 9.23 1.78 1.88; H 8.62 2.58 3.01; Si 1.98 9.61 2.35; H 1.41 10.11 3.65; Si -1.25 7.67 1.86; H -1.65 7.38 3.28; Si 13.72 0.52 0.82; H 13.74 0.72 2.29; Si 5.99 7.47 0.87; H 5.89 7.83 2.31; Si 2.72 4.09 0.81; H 2.58 4.40 2.26; Si 9.56 5.60 0.97; H 9.67 5.84 2.44; Si 6.22 2.18 0.95; H 6.24 2.46 2.43; Si -1.63 9.85 1.23; H -1.29 10.65 2.46; Si 5.31 5.17 0.55; H 5.08 4.79 1.99; Si 2.03 1.75 0.49; H 1.69 1.54 1.94; Si 8.51 8.77 0.55; H 8.32 8.50 2.02"}}, {"copies": 18, "per_nm²": 11.7, "mean_of_all_copies_eV": {"rev-vdW-DF2": -0.35, "r²SCAN+rVV10": -0.31, "optB88-vdW": -0.22, "RPBE": 0.0}, "in_rev-vdW-DF2": {"copies_by_their_bonds": {"Si to 1 Si": 6, "Si to 1 Nb and 1 Si": 5, "Si to 2 Nb and 3 Si": 4, "Si to 1 Nb and 3 Si": 2, "Si to 2 Nb and 2 Si": 1}, "bonds_to_the_slab_Å": {"Si–Nb": "2.57 to 3.10", "Si–Si": "2.34 to 2.92"}, "to_the_nearest_other_copy_Å": "2.33 to 3.07", "contacts_of_bonding_length_between_copies": {"Si–Si": 18}, "mean_bader_charge_e": -0.08, "work_function_eV": 4.5, "largest_move_of_a_slab_atom_Å": 0.81, "the_last_copy_is_bonded": "Si to 1 Nb and 3 Si", "the_last_copy's_wavenumbers_cm-1": "235 288 309 536 631 2123", "structure_Å": "Si 13.68 0.61 0.71; H 13.81 0.71 2.19; Si 6.30 2.17 0.91; H 6.21 2.44 2.39; Si -1.00 11.05 1.55; H -0.70 12.14 2.52; Si 9.77 5.91 0.90; H 9.85 6.23 2.37; Si 6.37 6.79 1.80; H 6.96 6.14 3.03; Si 10.95 1.06 1.88; H 11.61 0.39 3.06; Si 5.25 5.07 0.67; H 4.73 4.26 1.87; Si 8.42 8.82 0.45; H 8.21 8.66 1.94; Si 11.30 3.42 1.82; H 12.35 3.82 2.84; Si 9.03 3.25 2.61; H 8.24 4.11 3.57; Si 4.90 8.53 2.34; H 5.31 9.20 3.62; Si 0.90 8.91 2.10; H 0.50 9.52 3.43; Si -1.13 7.61 1.84; H -1.06 6.50 2.85; Si 2.78 7.50 2.37; H 2.55 6.62 3.57; Si -2.60 9.43 2.06; H -3.45 9.50 3.30; Si 1.95 1.82 0.46; H 1.45 1.68 1.89; Si 8.59 1.04 1.93; H 7.95 0.09 2.93; Si 2.74 4.11 0.83; H 2.41 4.37 2.26"}}, {"copies": 21, "per_nm²": 13.7, "mean_of_all_copies_eV": {"rev-vdW-DF2": -0.23, "r²SCAN+rVV10": -0.19, "optB88-vdW": -0.08, "RPBE": 0.14}, "in_rev-vdW-DF2": {"copies_by_their_bonds": {"Si to 1 Si": 7, "Si to 1 Nb and 2 Si": 5, "Si to 2 Nb and 2 Si": 3, "Si to 2 Nb and 3 Si": 2, "Si to 1 Nb and 1 Si": 2, "Si to 1 Nb": 1, "Si to 1 Nb and 3 Si": 1}, "bonds_to_the_slab_Å": {"Si–Nb": "2.57 to 2.80", "Si–Si": "2.29 to 2.90"}, "to_the_nearest_other_copy_Å": "2.30 to 2.66", "contacts_of_bonding_length_between_copies": {"Si–Si": 26, "H–Si": 1}, "mean_bader_charge_e": -0.09, "work_function_eV": 4.36, "largest_move_of_a_slab_atom_Å": 1.29, "the_last_copy_is_bonded": "Si to 2 Nb and 2 Si", "the_last_copy's_wavenumbers_cm-1": "213 245 299 611 647 2103", "structure_Å": "Si 4.34 1.16 1.35; H 3.75 1.54 2.67; Si 10.72 7.99 1.35; H 10.12 8.20 2.70; Si -0.57 8.38 2.09; H -1.30 7.56 3.13; Si 13.72 0.55 0.70; H 13.89 0.74 2.16; Si 1.31 9.60 2.64; H 1.29 10.56 3.81; Si 8.30 8.92 0.45; H 7.88 8.76 1.89; Si -0.61 4.07 2.12; H 0.20 3.51 3.27; Si 2.42 4.74 0.93; H 2.69 4.14 2.27; Si 0.39 6.07 1.37; H 0.79 6.53 2.77; Si 9.52 5.69 0.81; H 9.70 5.92 2.30; Si 11.04 1.08 1.80; H 11.74 0.56 3.03; Si 6.40 2.31 0.97; H 6.61 2.80 2.38; Si 5.20 4.92 0.77; H 4.80 4.01 1.91; Si 11.12 3.41 1.60; H 12.30 4.22 2.78; Si 2.96 7.93 2.63; H 2.82 6.97 3.78; Si 8.69 1.01 1.89; H 8.18 0.04 2.93; Si 5.15 8.63 2.35; H 5.77 9.30 3.55; Si 6.30 6.67 1.85; H 6.98 6.09 3.07; Si 9.01 3.20 2.63; H 8.29 4.11 3.59; Si -2.14 9.92 1.44; H -2.84 10.67 2.54; Si 1.98 1.98 0.44; H 1.48 1.97 1.85"}}, {"copies": 22, "per_nm²": 14.3, "mean_of_all_copies_eV": {"rev-vdW-DF2": -0.17, "r²SCAN+rVV10": -0.13, "optB88-vdW": -0.02, "RPBE": 0.2}, "in_rev-vdW-DF2": {"copies_by_their_bonds": {"Si to 1 Si": 6, "Si to 1 Nb and 2 Si": 4, "Si to 2 Nb and 2 Si": 4, "Si to 1 Nb and 1 Si": 4, "Si to 1 Nb": 1, "Si to 2 Si": 1, "Si to 2 Nb and 3 Si": 1, "Si to 1 Nb and 3 Si": 1}, "bonds_to_the_slab_Å": {"Si–Nb": "2.56 to 2.82", "Si–Si": "2.33 to 2.88"}, "to_the_nearest_other_copy_Å": "2.30 to 2.73", "contacts_of_bonding_length_between_copies": {"Si–Si": 27}, "mean_bader_charge_e": -0.09, "work_function_eV": 4.37, "largest_move_of_a_slab_atom_Å": 1.37, "the_last_copy_is_bonded": "Si to 1 Nb and 1 Si", "the_last_copy's_wavenumbers_cm-1": "193 303 407 644 679 1926", "structure_Å": "Si 5.09 8.61 2.38; H 5.74 9.22 3.59; Si 1.23 9.64 2.68; H 1.14 10.55 3.87; Si 2.50 4.79 0.88; H 2.67 4.17 2.23; Si 5.14 4.91 0.74; H 4.80 3.97 1.89; Si -0.59 8.40 2.04; H -1.29 7.55 3.07; Si 8.50 0.92 1.92; H 7.91 -0.03 2.93; Si 6.21 6.64 1.86; H 6.87 6.04 3.08; Si -0.52 4.24 2.12; H 0.13 3.87 3.43; Si 10.82 0.74 1.74; H 11.66 0.27 2.90; Si -2.50 5.44 1.99; H -3.15 5.77 3.31; Si 4.36 1.13 1.35; H 3.75 1.53 2.67; Si 8.24 8.90 0.45; H 7.81 8.76 1.88; Si -2.20 9.93 1.46; H -2.86 10.68 2.58; Si 6.37 2.34 0.96; H 6.59 2.85 2.37; Si 10.59 8.06 1.33; H 10.02 8.23 2.72; Si 9.31 5.71 0.85; H 9.24 5.93 2.33; Si 8.95 3.07 2.64; H 8.30 3.96 3.67; Si 2.00 2.01 0.45; H 1.47 2.00 1.86; Si 13.67 0.58 0.69; H 13.82 0.75 2.16; Si 11.13 3.04 1.80; H 12.18 2.86 2.90; Si 2.89 7.97 2.67; H 2.78 6.96 3.78; Si 0.53 6.13 1.32; H 0.83 6.66 2.72"}}, {"copies": 23, "per_nm²": 15.0, "mean_of_all_copies_eV": {"rev-vdW-DF2": -0.09, "r²SCAN+rVV10": -0.05, "optB88-vdW": 0.06, "RPBE": 0.27}, "in_rev-vdW-DF2": {"copies_by_their_bonds": {"Si to 1 Nb and 2 Si": 7, "Si to 1 Si": 5, "Si to 2 Nb and 2 Si": 4, "Si to 1 Nb and 1 Si": 3, "Si to 2 Nb and 3 Si": 1, "Si to 1 Nb and 3 Si": 1, "no bond to the slab": 1, "Si to 2 Si": 1}, "bonds_to_the_slab_Å": {"Si–Nb": "2.57 to 2.90", "Si–Si": "2.31 to 2.92"}, "to_the_nearest_other_copy_Å": "2.29 to 2.64", "contacts_of_bonding_length_between_copies": {"Si–Si": 32}, "mean_bader_charge_e": -0.09, "work_function_eV": 4.4, "largest_move_of_a_slab_atom_Å": 1.18, "the_last_copy_is_bonded": "Si to 1 Si", "the_last_copy's_wavenumbers_cm-1": "193 254 316 497 576 2000", "structure_Å": "Si 6.25 2.03 0.96; H 6.59 2.47 2.39; Si 2.10 1.91 0.48; H 1.13 2.18 1.72; Si 1.26 9.64 2.61; H 1.18 10.59 3.77; Si 2.13 4.74 1.08; H 2.86 4.34 2.33; Si 5.13 5.23 0.62; H 4.76 4.64 1.95; Si -0.71 8.64 1.92; H -1.47 7.88 2.99; Si 8.63 1.01 1.89; H 7.93 -0.01 2.78; Si 13.74 0.58 0.69; H 13.90 0.68 2.16; Si 7.65 4.42 1.52; H 6.79 5.04 2.57; Si 0.06 3.74 2.00; H 0.24 3.52 3.49; Si 10.80 8.30 1.29; H 10.26 8.51 2.66; Si 9.06 3.09 2.89; H 8.74 3.34 4.34; Si 2.79 7.87 2.63; H 2.70 6.91 3.78; Si 0.23 6.31 1.42; H 0.59 6.55 2.87; Si 8.35 8.90 0.48; H 8.05 9.03 1.94; Si 4.89 8.76 2.36; H 5.59 9.26 3.58; Si 11.16 3.04 1.84; H 12.26 2.96 2.91; Si 10.93 0.73 1.72; H 11.71 0.16 2.87; Si -1.88 5.23 1.78; H -2.35 5.64 3.15; Si 6.22 7.28 1.19; H 7.36 7.04 2.18; Si 9.55 5.78 0.99; H 9.90 6.26 2.39; Si -1.74 10.66 1.66; H -2.90 10.75 2.62; Si 4.09 1.97 2.06; H 4.21 2.77 3.34"}}], "denser_layers": "With 24 copies PET-MAD's relaxations left no such layer: a copy broke up (46 starts); a copy rose out of contact with the slab (10 starts); one of the slab's atoms left its site (8 starts). DFT didn't try that count. So the last row is where the search ended, and a real layer may saturate before or after it.", "lower_structures": ["In rev-vdW-DF2, with 23 in the cell, a start in which a copy broke up ended 2.19 eV a cell lower, so that layer is at best metastable."], "whether_the_methods_agree_on_further_copies": {"margin_eV": 0.05, "on_each_member's_sign": {"agree": 4, "disagree": 2}, "on_each_pair's_order": {"agree": 12, "disagree": 0, "too_close_to_tell": 3}}, "doubts": ["Some of these results are doubtful; see the notes after them."], "notes_on_the_results": {"doubts": ["With 18, 21, 22, 23 in the cell, atoms of the slab move by up to 1.4 Å, which the listed structures don't show. So those energies include a lifting of atoms or a rebuilding of the face, which wasn't searched for itself. They can lie several eV a cell above the lowest, so no further copy's energy is listed between such a row and the next."]}, "run_times": ["a search for a fragment's layers with the learned potential PET-MAD (135 atoms): 3,430 s on 16 vCPUs (AMD EPYC).", "anneals by molecular dynamics, and relaxations with a learned potential, and not DFT, 10 runs (89 to 133 atoms): 93 to 200 s each on one shared H100.", "relaxations with a learned potential, and not DFT, 10 runs (89 to 133 atoms): 1 to 3 s each on one shared H100.", "rev-vdW-DF2 relaxation of a slab in our DFT code, 42 runs (87 to 133 atoms): 33 to 320 s each on 16 vCPUs (AMD EPYC).", "rev-vdW-DF2 single point on a slab in our DFT code, with a search for lower electronic states, 12 runs (87 to 133 atoms): 16 to 242 s each on 16 vCPUs (AMD EPYC).", "r²SCAN+rVV10 single point on a slab in our DFT code, with a search for lower electronic states, 11 runs (87 to 133 atoms): 89 to 163 s each on 16 vCPUs (AMD EPYC).", "optB88-vdW single point on a slab in our DFT code, with a search for lower electronic states, 11 runs (87 to 133 atoms): 38 to 57 s each on 16 vCPUs (AMD EPYC).", "RPBE single point on a slab in our DFT code, with a search for lower electronic states, 11 runs (87 to 133 atoms): 24 to 41 s each on 16 vCPUs (AMD EPYC).", "rev-vdW-DF2 force constants of an adsorbate by finite differences in our DFT code, 10 runs (89 to 133 atoms): 134 to 173 s each on 16 vCPUs (AMD EPYC)."]}